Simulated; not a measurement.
{"formula": "Ba3BiN", "space_group": "P6_3/mmc", "property": "band gap", "method": {"name": "HSE06, without phonons or spin–orbit coupling, but for the values that name the coupling", "program": "dft", "known_error": "In our tests on 56 compounds of Tl, Pb or Bi, HSE06 without spin–orbit coupling missed the measured gap by 0.5 eV on average, and was usually too wide."}, "notes": ["The change that spin–orbit coupling makes to the gap is from HSE06 made self-consistent with it.", "In our tests on 16 gaps under 4 eV, HSE06 with the coupling was 0.2 eV narrower than measured on average, and it can be 1 eV narrower in an ionic crystal."], "caution": "The crystal's structure or ground state is in some doubt; see the notes after the results.", "values": {"band_gap_eV": 1.41, "gap_type": "direct", "valence_top_at": "Γ", "conduction_bottom_at": "Γ", "least_direct_gap_eV": 1.41, "band_gap_with_spin_orbit_eV": 0.99, "least_direct_gap_with_spin_orbit_eV": 0.99}, "structure": {"cell": {"a": 7.616, "c": 6.667}, "sites": [["Ba", "6h", 0.8413, 0.6826, 0.25], ["Bi", "2c", "1/3", "2/3", 0.25], ["N", "2a", 0, 0, 0]], "relaxed_in": "r²SCAN+rVV10", "starting_structure": "a calculated one from the Materials Project"}, "ground_state": {"method": "r²SCAN+rVV10", "program": "dft", "energy_above_hull_meV_per_atom": 0, "band_gap_eV": 1.06, "band_gap_with_spin_orbit_eV": 0.74, "magnetic_order": "none"}, "notes_on_the_results": {"notes": ["The remaining notes are on the crystal's structure and ground state.", "Learned potentials relaxed some other structures of this formula and put them higher, and DFT didn't calculate them, so one may still be lower."]}, "run_times": {"this_property": ["HSE06 single point with band energies (10 atoms, 4×4×4 k-mesh, bands at 1 k-point): 34 s on 16 vCPUs (AMD EPYC).", "HSE06 single point (10 atoms, 3×3×3 k-mesh): 28 s on 16 vCPUs (AMD EPYC).", "HSE06+SOC single point (10 atoms, 3×3×3 k-mesh): 98 s on 16 vCPUs (AMD EPYC).", "Together these used 43 vCPU-minutes."]}}